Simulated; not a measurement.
{"property": "hyperfine couplings of a paramagnetic defect, as ESR and ENDOR would see them", "host": "α-quartz SiO₂", "formula": "SiO2", "defect": "an interstitial Si", "symbol": "Si_i", "charge": 1, "spin_S": "1/2", "method": "Every coupling is calculated by DFT, and not measured, in the plane-wave PAW program VASP 6.6.1 (a patched build), with the tensors as in Szász, Hornos, Marsman and Gali (Phys. Rev. B 88, 075202). Each is under its method's name: the screened hybrid HSE06; DD-PBE0, an unscreened hybrid with a share of 1/ε∞ = 0.417 of exact exchange (with ε∞ from r²SCAN in our DFT code); the meta-GGA r²SCAN; or the GGA PBEsol. With less exact exchange a trapped carrier tends to spread further. The cell has 144 sites, on r²SCAN's lattice from our DFT code, with the Γ point alone, a cutoff of 400 eV and the PAW files O and Si_GW. The starting structure and the spin came from an earlier search over sites, shapes and spins, in r²SCAN and HSE06 in our DFT code. HSE06 relaxed it at that spin, aiming at forces under 0.05 eV/Å. Each method was then made self-consistent at that one structure and spin, from HSE06's orbitals. The contact term includes VASP's perturbative term for the core's polarisation at O, which VASP finds with a GGA's potential in every method. It leaves out the frozen core's polarisation at Si. The calculation is scalar-relativistic, with no spin–orbit coupling, and so has no g shift and no orbital term. It has no vibrations either. Nuclear spins, moments and abundances are from EasySpin's table, after Stone (IAEA INDC(NDS)-0658 and 0650).", "lab_check": "For nuclei other than transition-metal guests' own, the method passed its check against 73 measured couplings of 45 centres: HSE06's median error in a coupling's size was 7%, with 65 within 30%. DD-PBE0's was 7%, r²SCAN's 10% and PBEsol's 19%. HSE06's median error in 16 measured quadrupole couplings' sizes was 8%, and 58 of 71 centres had the point group of their source's model. Signs weren't checked, and many of the measured values were read from abstracts or from others' tables. Another 8 measured centres have no finished calculation.", "known_error": "In tests in HSE06 on a few centres, the largest coupling of the atom with the most spin changed by up to 7% in a cell twice as large (5 centres, in SiC, AlN, Si₃N₄ and HfO₂), by up to 3% with a higher cutoff and finer grids (9 centres), and by under 1% when relaxed further (10). In the first two of those tests, weaker couplings changed by up to 11% and 6%. All of those were at the Γ point. For five more centres in smaller cells of InGaZnO₄, In₂O₃ and ZnO, three of them at a mean-value point, the higher cutoff and finer grids changed none by over 4%. In narrower gaps the spin reaches further, and the errors are larger: for Se⁺ in Si, in PBEsol, 512 sites on a mesh changed the nearest Si's coupling by about 20%, and a weaker one by over a factor of two. Each PAW file was tested on a few small radicals or free ions, against all-electron X2C in PySCF in the same functional, with the coupling's operator by our own code. Each isotope below has VASP's error in a for the worst test with s-like spin, and for the worst with pure p or d spin, whose a comes from polarisation alone, where there was such a test. Those errors are percentages of the all-electron HSE06 value, and a positive one lies on the side away from zero. With p or d spin, much of r²SCAN's and PBEsol's difference from HSE06 in a is this error in the core's treatment, so b and the atoms' spins compare the functionals more fairly. The field gradients weren't tested in that way. Quadrupole couplings of B, Zn, Ga, Ge and In may be somewhat off. Searching 47 defects again, with three times the random moves, found a state that was over 0.1 eV lower at 5 of their 154 stable charges (3%), all in oxides.", "definitions": "Couplings are for H = S·A·I, with the state's whole spin S, and include the sign of the isotope's magnetic moment. The isotropic part a is the contact term. The axial part b is half of the dipolar principal value of largest size, so an axial tensor has a + 2b along its axis and a − b across it. At g = 2, 28.0 MHz splits a line by 1 mT. Vzz is the electric field gradient's principal value of largest size, and η is |Vxx − Vyy|/|Vzz|. In the methods other than HSE06, b and Vzz are from the principal values whose axes lie nearest to HSE06's. An atom's spin is the net spin, in electrons, of all the space that is nearer to it than to any other atom, so a vacancy's is shared among its neighbours. The parts by angular momentum are those within its PAW sphere, which misses much of a diffuse orbital and can take in some of a neighbour's. Places are in Å from the defect's middle. They and the axes are in the Cartesian frame of the primitive cell below. A small v is a vacancy.", "notes": ["The search left doubts about this state, such as whether the rearranged host holds its carrier as much as the defect does, or whether it's the lowest."], "structure_in_HSE06": {"in_words": "One O lies between the sites, with 2 Si at 1.61 to 1.63 Å. One O lies between the sites, with 2 Si at 1.59 to 1.60 Å. One Si lies between the sites, with 2 O at 1.61 to 1.85 Å and 1 Si at 2.30 Å. A 2-fold site of O is empty, 1.04 Å from the O, 1.51 Å from the O and 4.54 Å from the Si. A 2-fold site of O is empty, 3.49 Å from the O, 1.29 Å from the O and 1.94 Å from the Si. The two empty sites are 2.65 Å apart. Of the host's other atoms, these have drawn apart: O–Si from 1.61 to 2.80 Å. A host's atom between the sites, with an empty site beside it, has sometimes just swung aside, with its bonds whole.", "atoms_as_element_x_y_z_spin": ["O 0.93 -1.32 1.81 0.00", "O -0.09 -0.45 -0.27 0.01", "Si -0.94 2.23 -1.75 0.57", "Si 1.11 -0.14 0.73 0.00", "Si -1.37 0.09 -1.04 0.14", "O -2.50 2.42 -2.09 0.07", "Si -0.53 -1.78 2.36 0.00", "O -0.52 3.77 -0.81 0.03", "O -1.36 -2.68 1.32 0.00", "O -0.18 -2.59 3.69 0.00"]}, "spin_on_all_atoms_by_element": {"HSE06": {"O": 0.28, "Si": 0.72}, "DD-PBE0": {"O": 0.27, "Si": 0.73}, "r²SCAN": {"O": 0.28, "Si": 0.72}, "PBEsol": {"O": 0.3, "Si": 0.7}}, "isotopes": {"²⁹Si": {"I": "1/2", "γ/2π_MHz/T": -8.465, "natural_abundance_percent": 4.6832, "tests_on_radicals": {"with s-like spin": {"all_electron_a_in_HSE06_MHz": -416, "VASP's_error_percent": {"HSE06": 1, "r²SCAN": -5, "PBEsol": 2}}, "with pure p spin": {"all_electron_a_in_HSE06_MHz": -145, "VASP's_error_percent": {"HSE06": 3, "r²SCAN": -15, "PBEsol": 8}}, "VASP's_error_in_b_in_HSE06_percent": -1}}, "¹⁷O": {"I": "5/2", "γ/2π_MHz/T": -5.774, "Q_barn": -0.0256, "natural_abundance_percent": 0.038, "tests_on_radicals": {"with s-like spin": {"all_electron_a_in_HSE06_MHz": -275, "VASP's_error_percent": {"HSE06": 3, "r²SCAN": 15, "PBEsol": 6}}, "with pure p spin": {"all_electron_a_in_HSE06_MHz": -58.8, "VASP's_error_percent": {"HSE06": 5, "r²SCAN": 69, "PBEsol": 19}}, "VASP's_error_in_b_in_HSE06_percent": 2}}}, "about_the_shells": "No symmetry was imposed on the runs. The approximate point group has those of the crystal's operations that keep the nearby atoms within 0.07 Å (0.2 Å in a flexible network, if its bonds match), and the main spins and their couplings within 15%, in HSE06 or on a mesh if one was run. Spins and tensors are averaged over it, since the supercell and its k-point often have less symmetry than the defect. Where they split like nuclei by more than that, the group found is too low. A shell is the nuclei of one element that lie about as far from the defect's middle and whose principal values match within about 5% of the largest, by symmetry or by chance. Its values are their mean, and its place, neighbours and axis are those of one of them. Only the defect's own atoms, those with the most spin and the most strongly coupled are given, and none that lies nearly as close to the defect's image in the next cell. The values are for one frozen structure, whose spin can be gathered on fewer atoms than ESR finds. A real centre that hops or tunnels between like distortions shows their average, and one on another of the host's sites may differ.", "approximate_point_group": "C1", "shells": [{"nucleus": "²⁹Si", "count": 1, "role": "the defect's own and the one with the most spin in HSE06", "place_Å": "-0.94 2.23 -1.75", "neighbours": "2 O at 1.61 to 1.85 Å and 1 Si at 2.30 Å", "spin_on_each_atom": {"HSE06": 0.571, "DD-PBE0": 0.581, "r²SCAN": 0.57, "PBEsol": 0.546}, "spin_in_its_sphere_in_HSE06": {"s": 0.075, "p": 0.205, "d": 0.006}, "isotropic_a_MHz": {"HSE06": -669, "DD-PBE0": -705, "r²SCAN": -711, "PBEsol": -621}, "axial_b_MHz": {"HSE06": -74.5, "DD-PBE0": -76.4, "r²SCAN": -74.2, "PBEsol": -69.7}, "principal_values_in_HSE06_MHz": [-818, -598, -591], "axis_of_b_in_HSE06": "-0.64 -0.27 0.72"}, {"nucleus": "¹⁷O", "count": 1, "role": "the defect's own", "place_Å": "-0.09 -0.45 -0.27", "from_the_nearest_atom_with_the_most_spin_Å": 3.18, "neighbours": "2 Si at 1.59 to 1.60 Å", "spin_on_each_atom": {"HSE06": 0.012, "DD-PBE0": 0.011, "r²SCAN": 0.011, "PBEsol": 0.015}, "spin_in_its_sphere_in_HSE06": {"s": 0.001, "p": 0.009}, "isotropic_a_MHz": {"HSE06": -6.61, "DD-PBE0": -6.7, "r²SCAN": -6.55, "PBEsol": -6.34}, "core's_part_of_a_in_HSE06_MHz": 1.6, "axial_b_MHz": {"HSE06": -2.65, "DD-PBE0": -2.52, "r²SCAN": -2.73, "PBEsol": -2.85}, "principal_values_in_HSE06_MHz": [-11.9, -4.3, -3.6], "axis_of_b_in_HSE06": "-0.56 0.83 -0.08", "quadrupole_coupling_eQVzz/h_MHz": {"HSE06": -4.85, "DD-PBE0": -4.95, "r²SCAN": -4.63, "PBEsol": -4.56}, "η_in_HSE06": 0.16}, {"nucleus": "¹⁷O", "count": 1, "role": "the defect's own", "place_Å": "0.93 -1.32 1.81", "from_the_nearest_atom_with_the_most_spin_Å": 5.36, "neighbours": "2 Si at 1.61 to 1.63 Å", "spin_on_each_atom": {"HSE06": 0.0, "DD-PBE0": 0.0, "r²SCAN": 0.0, "PBEsol": 0.001}, "isotropic_a_MHz": {"HSE06": -0.15, "DD-PBE0": -0.14, "r²SCAN": -0.17, "PBEsol": -0.16}, "core's_part_of_a_in_HSE06_MHz": 0.06, "axial_b_MHz": {"HSE06": -0.11, "DD-PBE0": -0.1, "r²SCAN": -0.11, "PBEsol": -0.14}, "principal_values_in_HSE06_MHz": [-0.37, -0.08, -0.01], "axis_of_b_in_HSE06": "0.28 -0.17 0.95", "quadrupole_coupling_eQVzz/h_MHz": {"HSE06": -4.75, "DD-PBE0": -4.83, "r²SCAN": -4.55, "PBEsol": -4.51}, "η_in_HSE06": 0.48}, {"nucleus": "²⁹Si", "count": 1, "place_Å": "-1.37 0.09 -1.04", "from_the_nearest_atom_with_the_most_spin_Å": 2.3, "neighbours": "3 O at 1.59 to 1.62 Å and 1 Si at 2.30 Å", "spin_on_each_atom": {"HSE06": 0.139, "DD-PBE0": 0.139, "r²SCAN": 0.136, "PBEsol": 0.136}, "spin_in_its_sphere_in_HSE06": {"s": 0.03, "p": 0.045, "d": 0.01}, "isotropic_a_MHz": {"HSE06": -271, "DD-PBE0": -271, "r²SCAN": -270, "PBEsol": -269}, "axial_b_MHz": {"HSE06": -16.7, "DD-PBE0": -17.0, "r²SCAN": -16.3, "PBEsol": -15.7}, "principal_values_in_HSE06_MHz": [-304, -255, -254], "axis_of_b_in_HSE06": "0.04 0.99 -0.10"}, {"nucleus": "¹⁷O", "count": 1, "place_Å": "1.16 3.72 -2.79", "from_the_nearest_atom_with_the_most_spin_Å": 2.78, "neighbours": "2 Si at 1.60 to 1.64 Å", "spin_on_each_atom": {"HSE06": 0.066, "DD-PBE0": 0.066, "r²SCAN": 0.067, "PBEsol": 0.068}, "spin_in_its_sphere_in_HSE06": {"s": 0.004, "p": 0.032}, "isotropic_a_MHz": {"HSE06": -34.7, "DD-PBE0": -36.2, "r²SCAN": -38.8, "PBEsol": -33.3}, "core's_part_of_a_in_HSE06_MHz": 5.29, "axial_b_MHz": {"HSE06": -7.41, "DD-PBE0": -7.43, "r²SCAN": -7.84, "PBEsol": -7.41}, "principal_values_in_HSE06_MHz": [-49.5, -27.5, -27.2], "axis_of_b_in_HSE06": "0.73 0.64 -0.24", "quadrupole_coupling_eQVzz/h_MHz": {"HSE06": -5.34, "DD-PBE0": -5.45, "r²SCAN": -5.12, "PBEsol": -5.03}, "η_in_HSE06": 0.08}, {"nucleus": "¹⁷O", "count": 1, "place_Å": "-0.52 3.77 -0.81", "from_the_nearest_atom_with_the_most_spin_Å": 1.85, "neighbours": "3 Si at 1.74 to 1.85 Å", "spin_on_each_atom": {"HSE06": 0.034, "DD-PBE0": 0.034, "r²SCAN": 0.034, "PBEsol": 0.033}, "spin_in_its_sphere_in_HSE06": {"s": 0.004, "p": 0.015}, "isotropic_a_MHz": {"HSE06": -35.0, "DD-PBE0": -36.2, "r²SCAN": -37.6, "PBEsol": -33.0}, "core's_part_of_a_in_HSE06_MHz": 2.27, "axial_b_MHz": {"HSE06": -4.47, "DD-PBE0": -4.68, "r²SCAN": -4.53, "PBEsol": -3.99}, "principal_values_in_HSE06_MHz": [-43.9, -31.1, -29.9], "axis_of_b_in_HSE06": "-0.01 0.57 0.82", "quadrupole_coupling_eQVzz/h_MHz": {"HSE06": 5.85, "DD-PBE0": 5.93, "r²SCAN": 5.67, "PBEsol": 5.56}, "η_in_HSE06": 0.03}, {"nucleus": "¹⁷O", "count": 1, "place_Å": "-2.71 -0.07 -0.19", "from_the_nearest_atom_with_the_most_spin_Å": 3.29, "neighbours": "2 Si at 1.59 to 1.60 Å", "spin_on_each_atom": {"HSE06": 0.026, "DD-PBE0": 0.025, "r²SCAN": 0.027, "PBEsol": 0.029}, "spin_in_its_sphere_in_HSE06": {"s": 0.002, "p": 0.019}, "isotropic_a_MHz": {"HSE06": -21.4, "DD-PBE0": -21.7, "r²SCAN": -23.2, "PBEsol": -21.0}, "core's_part_of_a_in_HSE06_MHz": 3.06, "axial_b_MHz": {"HSE06": -4.43, "DD-PBE0": -4.3, "r²SCAN": -4.66, "PBEsol": -4.58}, "principal_values_in_HSE06_MHz": [-30.3, -17.2, -16.8], "axis_of_b_in_HSE06": "0.53 0.79 -0.30", "quadrupole_coupling_eQVzz/h_MHz": {"HSE06": -5.56, "DD-PBE0": -5.67, "r²SCAN": -5.29, "PBEsol": -5.24}, "η_in_HSE06": 0.16}, {"nucleus": "¹⁷O", "count": 1, "place_Å": "-2.50 2.42 -2.09", "from_the_nearest_atom_with_the_most_spin_Å": 1.61, "neighbours": "2 Si at 1.61 to 1.63 Å", "spin_on_each_atom": {"HSE06": 0.069, "DD-PBE0": 0.067, "r²SCAN": 0.071, "PBEsol": 0.074}, "spin_in_its_sphere_in_HSE06": {"s": 0.001, "p": 0.051}, "isotropic_a_MHz": {"HSE06": -5.39, "DD-PBE0": -7.6, "r²SCAN": -11.8, "PBEsol": -1.47}, "core's_part_of_a_in_HSE06_MHz": 9.39, "axial_b_MHz": {"HSE06": -11.9, "DD-PBE0": -11.7, "r²SCAN": -12.0, "PBEsol": -12.2}, "principal_values_in_HSE06_MHz": [-29.3, 7.24, 5.84], "axis_of_b_in_HSE06": "-0.61 -0.42 0.67", "quadrupole_coupling_eQVzz/h_MHz": {"HSE06": -4.3, "DD-PBE0": -4.42, "r²SCAN": -4.1, "PBEsol": -3.99}, "η_in_HSE06": 0.39}], "agreement_between_methods": {"about": "Each is against HSE06. The overlap is 1 − Σ|s − s′|/Σ(|s| + |s′|) over all atoms, and is 1 where their spins are the same. The counts and the mean are over the shells above that have a principal value of 5 MHz or more in HSE06, and the mean is of the changes' sizes, in the principal value whose axis lies nearest to that of HSE06's largest.", "DD-PBE0": {"overlap_of_the_atoms'_spins": 0.99, "shells_with_the_same_sign_of_a": "7 of 7", "same_strongest_shell": true, "mean_change_in_the_largest_principal_value_percent": 3}, "r²SCAN": {"overlap_of_the_atoms'_spins": 0.99, "shells_with_the_same_sign_of_a": "7 of 7", "same_strongest_shell": true, "mean_change_in_the_largest_principal_value_percent": 7}, "PBEsol": {"overlap_of_the_atoms'_spins": 0.97, "shells_with_the_same_sign_of_a": "7 of 7", "same_strongest_shell": true, "mean_change_in_the_largest_principal_value_percent": 4}}, "host_crystal": {"space_group": "P3_221", "primitive_cell_Å": ["4.9192 0.0000 0.0000", "-2.4596 4.2602 0.0000", "0.0000 0.0000 5.4160"], "supercell_matrix": [[-2, 1, 0], [-2, -3, 0], [2, 1, 2]], "nearest_image_Å": 13}, "run_times": ["a rough start in PBEsol or PBEsol+U, an HSE06 relaxation, and the couplings in HSE06 and then in the three other methods, in VASP (145 atoms): 4,757 s on 16 vCPUs (AMD EPYC)."]}